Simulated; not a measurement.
{"formula": "Sc2Ni9In", "space_group": "R-3m", "property": "magnetic ground state among collinear orders", "method": {"name": "r²SCAN", "program": "dft", "known_error": "On metals of V to Ni other than oxides and halides in our tests, it told rightly whether a magnet has a net moment or is an antiferromagnet in 82 of 96, made strong magnets' net moments 14% too large on average, and gave moments to 13 of 22 that have no magnetic order. Its competing phases and elements may have used any of our builds. Put on one zero, their energies agreed within 0.13 meV per atom in nine of ten, but about one magnetic run in fifty ended in another state."}, "notes": ["The moments are spins alone, and a site's is that within a sphere whose radius is about 0.4 of its atom's shortest bond.", "A label such as Ni1 counts that element's sites, in the structure's order.", "Moments that are too large can reverse the polarisation's sign, as they do in iron.", "In our tests r²SCAN made most magnetic metals' net moments too large, a few by over half. A weak moment can be several times too large, and even a large one may not be real."], "caution": "Some of these results are doubtful; see the notes after them.", "structure": {"cell": {"a": 4.771, "c": 23.611}, "sites": [["Sc", "6c", 0, 0, 0.362], ["Ni", "3a", 0, 0, 0], ["Ni", "6c", 0, 0, 0.1664], ["Ni", "18h", 0.1649, 0.8351, 0.749], ["In", "3b", 0, 0, 0.5]], "relaxed_in": "r²SCAN", "starting_structure": "a calculated one from the Alexandria database"}, "values": {"magnetic_order": "ferromagnetic", "kind_of_order_is_decided_in_this_method": true, "net_moment_μB_per_formula_unit": 2.05, "magnetisation_T": 0.15, "site_moments_μB": {"Sc": -0.07, "Ni1": 0.24, "Ni2": 0.3, "Ni3": 0.29}, "spin_polarisation_at_fermi_level_percent": -44, "list_of_orders": [{"order": "parallel spins", "energy_meV_per_magnetic_atom": 0}, {"order": "no moments", "energy_meV_per_magnetic_atom": 6.8}]}, "ground_state": {"method": "r²SCAN", "program": "dft", "energy_above_hull_meV_per_atom": 68}, "notes_on_the_results": {"notes": ["By their coarse meshes of k-points, the list's energies can be several meV off.", "The polarisation is averaged over about 0.1 eV, and is negative since it favours the minority spin.", "DFT often gives a metal weak moments that the real one lacks, so this one's may not be real.", "This is the lowest state found from seven collinear starts. The list's distances and energies, per Ni, are from rougher runs with fewer k-points, on the structure relaxed from parallel spins. With the two compared states relaxed and with the full k-points, the best other state lies 7.9 meV per Ni higher."]}}